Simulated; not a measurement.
{"reaction": "[Al(H₂O)₆]³⁺ + HO₂⁻ ⇌ [Al(HO₂)(H₂O)₅]²⁺ + H₂O", "what": "Binding of HO₂⁻, to give Al(III) with 1 × peroxide, at a net charge of +2", "ligand": {"name": "peroxide", "as_a_neutral_molecule": "H₂O₂", "SMILES_without_its_movable_protons,_and_with_its_donors_numbered": "[O-:1][O-:2]"}, "about": "An equilibrium in water at 25 °C and infinite dilution, of the sort that decides what wet etches, cleans and polishes dissolve and keep in solution. A complex here has one central atom, and is given in its lowest form found, with whatever number of bound waters that has. Ions and ligands are crossed to fill series, so many of these species would really precipitate, polymerise or react further, or form too slowly to be seen, and none of that is considered.", "series": ["Binding of HO₂⁻, to give M(III) with 1 × peroxide, at a net charge of +2", "Binding of L, with a charge of −1, to give Al(III) with 1 × L, at a net charge of +2", "Binding of HO₂⁻, to give Al(III) with n × peroxide, at a net charge of +3 − n"], "method": {"solvent": "There are two models of the water, both inside a continuum. The fuller one gives each solute 12 explicit outer waters, beyond any that are bound to its centre. The other has no outer waters. The continuum has no hydrogen bonds, and hydrates small or highly charged ions too weakly, so without outer waters a reaction that neutralises charge is often too favourable by many powers of ten.", "structures": "The learned potential OrbMol-v2, with a cheap continuum and corrections from DFT, searched the number of bound waters, the donors, the protons' places, the shape and the conformation. The lowest forms were then relaxed in B3LYP-D4 by PySCF, in C-PCM water with SMD's radii, with def2-SVP on H to F, def2-TZVP on heavier atoms (less the main groups' f functions), and diffuse functions on N, chalcogens and halogens. They were ranked by their free energy in ωB97M-V, the main method, less 8 kJ/mol for each bound water, which is our estimate of its gain from outer waters. The lowest was given outer waters, as were any close second and any likely form with one or two more bound waters, which may last only among outer ones. The lowest of those was then taken, by that method and the potential's vibrations, or by DFT's own where those were in doubt. It's used in every method. The model with no outer waters uses the form from which that cluster was begun, which needn't be its own lowest. Except under its clusters, a species is described below as it is with no outer waters.", "outer_waters": "The learned potential searched about 250 arrangements of the outer waters on that form, and B3LYP-D4 relaxed the whole of the likeliest cluster in which the solute keeps its protons and ligands. Its vibrations are from one-sided differences of DFT's forces, less the potential's estimate of their anharmonic error. A solute X has the chemical potential of X(H₂O)₁₂, less that of (H₂O)₁₂ at a twelfth of the liquid's concentration. One minimum so stands for the liquid's many arrangements. Bound waters may come off as it relaxes, which leaves more than 12 outer ones, and those further ones are subtracted at water's own chemical potential. The solute's conformation isn't searched again among the waters, so it may keep an inner hydrogen bond that they would really open. A free ligand, or an ion with only water's ligands, usually has the mean of two or three independent searches. Any CCSD(T) value with outer waters is ωB97M-V's, plus what CCSD(T) changes in the reaction without them, in which each proton is for this counted as H₃O⁺ less H₂O. There is none if a species has another form among the waters.", "free_energies": "All methods share the terms for nuclear motion: a rigid rotor with B3LYP-D4's unscaled harmonic vibrations, from differences of its forces, with Grimme's free-rotor entropy for modes under about 100 cm⁻¹. Small imaginary wavenumbers, which waters' nearly free turns often give, count as real. The terms include the spin's multiplicity and the symmetry number, which for a complex and its clusters is that of its donors on the nearest ideal polyhedron, halved if it's chiral and its ligand isn't. A linear complex has the whole molecule's, if that is larger. Other forms, conformers and orbital degeneracy aren't counted. Solutes are at 1 mol/L, and water is the pure liquid.", "energies": "Final energies are single points by PySCF, in the def2-TZVPD basis with density fitting, in SMD's continuum of water at 25 °C, with SMD18's radii for Br and I and at least 2 Å for each metal. Elements past Kr have def2's scalar-relativistic core potentials, and there is no other relativity, no spin–orbit coupling and no counterpoise correction. The second continuum is C-PCM, with 1.2 times the van der Waals radii (1.32 Å for H, and at least 2.4 Å for metals) and no surface tensions. The values in a vacuum are on the same structures. There most ions with two or more negative charges don't bind their last electrons, which only the basis holds in. CCSD(T) is a composite estimate of its basis limit in a vacuum, with ωB97M-V's solvation energy added: Hartree–Fock in quadruple zeta, MP2's correlation extrapolated from triple and quadruple zeta (both by PySCF), and Psi4's DLPNO-CCSD(T) less its local MP2 in triple zeta, with its normal cut-offs, but for a tight one on pairs and looser ones on triples. The bases are jun-cc-pV(n+d)Z for H, B to F and Al to Cl, cc-pwCVnZ for the d block, and aug-cc-pwCVnZ less its highest diffuse shell for the heavier p block, with core potentials from Cu on. The d block's outer cores and the heavier p block's d shells are correlated, and other cores are frozen. On 14 small reactions of ours, the local approximation was 0.014 eV (0.6% of their mean size) from canonical CCSD(T) on average, and at most 0.04 eV (3%), and bound every complex a little too weakly.", "water": "With outer waters, a water molecule's chemical potential is the step from (H₂O)₁₂ to (H₂O)₁₃, by the means of about 16 searches of each. Without them, it's that of one molecule in the continuum, at 55.34 mol/L.", "properties": "Charges, spins and Wiberg's bond orders are of ωB97M-V's orbitals in SMD, in intrinsic atomic orbitals that are built on the free atoms' Hartree–Fock orbitals. The frontier levels are that calculation's too, where the lowest empty one is often a diffuse state, and the dipole is about the centre of mass.", "tests": "Of 464 species that were searched again with twice the starts, 13 came out over 14 kJ/mol lower with outer waters, which is 2.5 powers of ten in a constant, and 13 as much higher. The largest fall was 25 kJ/mol. Of 925 searches of outer waters on ions that had several, 1 ended over 25 kJ/mol above their middle one, or the lower of two. Such a stray is left out, but wouldn't be noticed in a complex with a ligand, which nearly always has only one. In 189 reactions with no outer waters, ωB97M-V/def2-QZVPPD was 2.9 kJ/mol from the main method on average (4.2% of their free energies' mean size). In 189 reactions with no outer waters, ωB97M-V by Psi4 was 0.9 kJ/mol from the main method on average (1.3% of their free energies' mean size).", "runs": "The runs below include those on rival forms, whose warnings needn't apply to the forms that are used."}, "results": [{"model": "with 12 outer waters", "equation": "[Al(H₂O)₆]³⁺ + HO₂⁻ ⇌ [Al(HO₂)(H₂O)₅]²⁺ + H₂O", "known_error": "Against 553 binding constants that were measured, or follow from measured constants, ωB97M-V's values with 12 outer waters were 2.5 powers of ten off on average (50% of their mean size), with a mean error of +1.8. The other methods' average misses were: PBE0-D3(BJ) 3.3, r²SCAN-D4 2.9, CCSD(T) 2.5 (on 131). Between like-charged cases that differ only in the ion or the ligand, the 2741 changes were off by 67% of their measured mean size, and 92% of the 1754 of a power of ten or more had the right sign. Within one oxidation state, the 2708 changes were off by 67% of their measured mean size, and 92% of the 1736 of a power of ten or more had the right sign. The check of ωB97M-V, whose marks were 2 powers of ten, 50% and 85%, was missed. For the 172 with a ligand that we class, like this one, as binding by two donors, the mean error was +2.3, with a standard deviation of 1.8. For the 51 with this case's charges, the mean error was +0.3, with a standard deviation of 2.1. For the 10 with this ion, the mean error was +3.8, with a standard deviation of 4.7. Too few have this ligand to give an error for those.", "scatter": "Independent searches of one solute's outer waters scatter by about 6 kJ/mol, which here is a standard deviation of about 1.3 in the value.", "log₁₀ K of binding": {"ωB97M-V": 6.6, "PBE0-D3(BJ)": 6.3, "r²SCAN-D4": 5.4, "CCSD(T)": 7.3}, "agreement": "The 4 methods agree in sign, and span 1.9, or 29% of ωB97M-V's value. They share the structures and the model of the water, whose errors aren't in that spread."}, {"model": "with no outer waters", "equation": "[Al(H₂O)₆]³⁺ + HO₂⁻ ⇌ [Al(HO₂)(H₂O)₅]²⁺ + H₂O", "known_error": "Against 553 binding constants that were measured, or follow from measured constants, ωB97M-V's values with no outer waters were 9.3 powers of ten off on average (185% of their mean size), with a mean error of +9.3. The other methods' average misses were: PBE0-D3(BJ) 10.0, r²SCAN-D4 10.1, LC-ωPBE-D3(BJ) 10.4, CCSD(T) 9.1 (on 188). Between like-charged cases that differ only in the ion or the ligand, the 2741 changes were off by 121% of their measured mean size, and 93% of the 1754 of a power of ten or more had the right sign. Within one oxidation state, the 2708 changes were off by 120% of their measured mean size, and 93% of the 1736 of a power of ten or more had the right sign. The check of ωB97M-V, whose marks were 2 powers of ten, 50% and 85%, was missed. For the 172 with a ligand that we class, like this one, as binding by two donors, the mean error was +9.8, with a standard deviation of 4.6. For the 51 with this case's charges, the mean error was +10.5, with a standard deviation of 5.4. For the 10 with this ion, the mean error was +20.4, with a standard deviation of 11.9. Too few have this ligand to give an error for those.", "log₁₀ K of binding": {"ωB97M-V": 18.5, "PBE0-D3(BJ)": 18.8, "r²SCAN-D4": 19.2, "LC-ωPBE-D3(BJ)": 18.3, "CCSD(T)": 19.2}, "agreement": "The 5 methods agree in sign, and span 0.9, or 5% of ωB97M-V's value. They share the structures and the model of the water, whose errors aren't in that spread.", "in_another_continuum": {"ωB97M-V in C-PCM": 28.7}}], "free_energy's_parts_kJ_per_mol": {"ωB97M-V energy in a vacuum": -1428.0, "ωB97M-V SMD solvation": 1308.3, "B3LYP-D4 nuclear motion, with spin and symmetry": 14.2, "total with no outer waters": -105.5, "ωB97M-V change to the model with outer waters": 68.0, "total with 12 outer waters": -37.5}, "species": [{"species": "[Al(H₂O)₆]³⁺", "spin": "singlet", "coordination_number": 6, "shape": "octahedral", "bonds_to_the_centre": [{"donor": "H₂O", "B3LYP-D4_lengths_Å": [1.901, 1.901, 1.902, 1.902, 1.902, 1.903], "ωB97M-V_bond_orders": [0.38, 0.38, 0.38, 0.38, 0.37, 0.38]}], "ωB97M-V_charges_e": {"Al": 1.6, "H₂O, on average": 0.23}, "most_positive_proton": {"on": "O", "ωB97M-V_charge_e": 0.462, "B3LYP-D4_bond_length_Å": 0.973}, "ωB97M-V_levels_eV": {"highest filled": -13.354, "lowest empty": 0.156}, "ωB97M-V_dipole_D": 2.11, "ωB97M-V_SMD_solvation_energy_kJ_per_mol": -1971.8, "CCSD_T1_diagnostic": 0.008, "B3LYP-D4_zero_point_energy_kJ_per_mol": 400.5, "B3LYP-D4_symmetric_stretch_of_the_bonds_to_the_centre_cm⁻¹": 475, "symmetry_number": 24, "searched": {"relaxations by the learned potential": 264, "constitutions ranked by DFT": 7, "forms that DFT began to relax": 2}, "its_clusters_with_outer_waters": [{"hydrogen_bonds_given_to_the_outer_waters": 12, "hydrogen_bonds_taken_from_them": 1, "ωB97M-V_charge_on_them_e": 1.05, "B3LYP-D4_bonds_to_the_centre_Å": {"H₂O": [1.897, 1.899, 1.904, 1.906, 1.91, 1.936]}, "ωB97M-V_chemical_potential_less_that_with_no_outer_waters_kJ_per_mol": -100.9}, {"hydrogen_bonds_given_to_the_outer_waters": 12, "hydrogen_bonds_taken_from_them": 1, "ωB97M-V_charge_on_them_e": 1.06, "B3LYP-D4_bonds_to_the_centre_Å": {"H₂O": [1.897, 1.903, 1.908, 1.912, 1.913, 1.917]}, "ωB97M-V_chemical_potential_less_that_with_no_outer_waters_kJ_per_mol": -102.1}, {"hydrogen_bonds_given_to_the_outer_waters": 12, "hydrogen_bonds_taken_from_them": 1, "ωB97M-V_charge_on_them_e": 1.04, "B3LYP-D4_bonds_to_the_centre_Å": {"H₂O": [1.903, 1.906, 1.907, 1.907, 1.916, 1.925]}, "ωB97M-V_chemical_potential_less_that_with_no_outer_waters_kJ_per_mol": -100.4}]}, {"species": "HO₂⁻", "spin": "singlet", "the_ligands'_movable_protons_are_on": {"O": 1}, "most_positive_proton": {"on": "O", "ωB97M-V_charge_e": 0.394, "B3LYP-D4_bond_length_Å": 0.971}, "ωB97M-V_most_negative_donor's_charge_e": -0.85, "ωB97M-V_levels_eV": {"highest filled": -8.121, "lowest empty": 1.699}, "ωB97M-V_dipole_D": 3.72, "ωB97M-V_SMD_solvation_energy_kJ_per_mol": -365.7, "CCSD_T1_diagnostic": 0.021, "B3LYP-D4_zero_point_energy_kJ_per_mol": 34.9, "symmetry_number": 1, "searched": {"relaxations by the learned potential": 88, "constitutions ranked by DFT": 1, "forms that DFT began to relax": 3}, "its_clusters_with_outer_waters": [{"hydrogen_bonds_given_to_the_outer_waters": 1, "hydrogen_bonds_taken_from_them": 5, "ωB97M-V_charge_on_them_e": -0.4, "ωB97M-V_chemical_potential_less_that_with_no_outer_waters_kJ_per_mol": -34.4}, {"hydrogen_bonds_given_to_the_outer_waters": 1, "hydrogen_bonds_taken_from_them": 5, "ωB97M-V_charge_on_them_e": -0.4, "ωB97M-V_chemical_potential_less_that_with_no_outer_waters_kJ_per_mol": -32.3}, {"hydrogen_bonds_given_to_the_outer_waters": 1, "hydrogen_bonds_taken_from_them": 4, "ωB97M-V_charge_on_them_e": -0.36, "ωB97M-V_chemical_potential_less_that_with_no_outer_waters_kJ_per_mol": -36.6}]}, {"species": "[Al(HO₂)(H₂O)₅]²⁺", "spin": "singlet", "coordination_number": 6, "shape": "octahedral", "opposite_each_other": ["H₂O and H₂O", "H₂O and H₂O", "H₂O and O of HO₂"], "bonds_to_the_centre": [{"donor": "O of HO₂", "B3LYP-D4_lengths_Å": [1.829], "ωB97M-V_bond_orders": [0.51]}, {"donor": "H₂O", "B3LYP-D4_lengths_Å": [1.916, 1.922, 1.925, 1.937, 1.939], "ωB97M-V_bond_orders": [0.36, 0.37, 0.36, 0.35, 0.35]}], "ωB97M-V_charges_e": {"Al": 1.54, "HO₂": -0.59, "H₂O, on average": 0.21}, "the_ligands'_movable_protons_are_on": {"O": 1}, "most_positive_proton": {"on": "O", "ωB97M-V_charge_e": 0.458, "B3LYP-D4_bond_length_Å": 0.973}, "ωB97M-V_levels_eV": {"highest filled": -10.201, "lowest empty": 0.307}, "ωB97M-V_dipole_D": 11.69, "ωB97M-V_SMD_solvation_energy_kJ_per_mol": -998.3, "CCSD_T1_diagnostic": 0.0102, "B3LYP-D4_zero_point_energy_kJ_per_mol": 380.3, "symmetry_number": 4, "searched": {"relaxations by the learned potential": 396, "constitutions ranked by DFT": 25, "forms that DFT began to relax": 6}, "B3LYP-D4_harmonic_wavenumbers_cm⁻¹": "52 132 147 155 162 167 182 209 230 245 251 253 262 271 273 281 322 329 358 365 384 398 406 470 501 531 599 664 700 704 723 753 842 952 1322 1578 1584 1586 1596 1612 3382 3726 3730 3732 3734 3738 3768 3795 3805 3807 3810", "B3LYP-D4_atoms_Å": "Al 0.000 0.000 0.000; O -1.704 -0.106 0.654; O -1.896 0.616 1.903; O 0.614 1.025 1.505; O -0.553 -1.041 -1.511; O 1.785 0.121 -0.709; O -0.404 1.577 -1.052; O 0.502 -1.663 0.857; H -2.493 1.339 1.640; H -0.207 1.185 2.038; H 1.044 1.885 1.360; H -0.268 -1.962 -1.634; H -0.675 -0.641 -2.389; H 2.050 -0.431 -1.465; H 2.556 0.196 -0.120; H -1.187 2.103 -0.818; H 0.296 2.195 -1.325; H 1.424 -1.851 1.102; H -0.065 -1.997 1.574", "its_clusters_with_outer_waters": [{"hydrogen_bonds_given_to_the_outer_waters": 10, "hydrogen_bonds_taken_from_them": 2, "ωB97M-V_charge_on_them_e": 0.73, "B3LYP-D4_bonds_to_the_centre_Å": {"O of HO₂": [1.895], "H₂O": [1.895, 1.896, 1.921, 1.935, 1.936]}, "ωB97M-V_chemical_potential_less_that_with_no_outer_waters_kJ_per_mol": -76.7}], "the_first_cluster's_B3LYP-D4_atoms_Å": "Al 0.000 0.000 0.000; O -1.693 -0.138 0.839; O -2.231 1.110 1.348; O 0.309 1.631 0.993; O -0.355 -1.639 -0.883; O 1.705 0.137 -0.817; O -0.758 0.956 -1.484; O 0.859 -1.012 1.409; H -2.756 1.432 0.577; H -0.576 1.908 1.322; H 0.742 2.416 0.554; H -0.625 -2.447 -0.356; H -0.893 -1.634 -1.730; H 1.804 0.231 -1.811; H 2.426 0.682 -0.400; H -1.722 1.192 -1.455; H -0.266 1.693 -1.933; H 1.631 -0.581 1.886; H 0.258 -1.402 2.085; O 1.628 3.570 -0.258; H 1.510 4.510 -0.055; H 1.361 3.441 -1.202; O -3.375 1.417 -1.159; H -3.756 0.506 -1.140; H -3.984 1.979 -1.662; O 2.029 0.510 -3.407; H 1.471 -0.052 -3.994; H 2.967 0.395 -3.695; O -1.333 -2.004 2.691; H -1.726 -1.923 3.572; H -1.682 -1.256 2.137; O -1.698 -1.693 -3.155; H -2.363 -0.988 -3.173; H -1.037 -1.440 -3.842; O 2.890 0.216 2.565; H 3.628 -0.366 2.805; H 3.231 0.785 1.836; O 3.529 1.721 0.337; H 3.033 2.554 0.154; H 4.403 1.820 -0.068; O 0.304 -1.007 -4.960; H 0.701 -1.803 -5.351; H -0.017 -0.495 -5.720; O -1.144 -3.724 0.561; H -1.252 -3.289 1.438; H -0.447 -4.386 0.686; O 0.785 2.780 -2.707; H 0.451 3.331 -3.431; H 1.336 2.065 -3.118; O -3.776 -1.201 -0.531; H -3.451 -1.834 -1.188; H -2.972 -0.933 -0.014; O 4.670 0.259 -4.063; H 4.879 0.370 -5.005; H 5.022 -0.617 -3.838"}], "run_times": ["a search by a learned potential (OrbMol-v2, with a cheap continuum), with single points by B3LYP-D4 in C-PCM water in PySCF, 4 runs (3 to 22 atoms): 18 to 170 s each on 8 vCPUs (AMD EPYC).", "relaxation of the likeliest forms by B3LYP-D4 in C-PCM water, in PySCF, 2 runs (19 atoms): 181 to 315 s each on 8 vCPUs (AMD EPYC).", "a search by a learned potential (OrbMol-v2, with a cheap continuum), with single points and forces by B3LYP-D4 in C-PCM water in PySCF, 3 runs (19 to 22 atoms): 183 to 230 s each on 8 vCPUs (AMD EPYC).", "relaxation of the likeliest forms by B3LYP-D4 in C-PCM water, in PySCF, 2 runs (3 atoms): 17 to 31 s each on 4 vCPUs (AMD EPYC).", "vibrations by B3LYP-D4 in C-PCM water, in PySCF, 2 runs (3 atoms): 5 to 7 s each on 4 vCPUs (AMD EPYC).", "def2-TZVPD single points in PySCF, in four functionals in SMD water, and in ωB97M-V also in C-PCM and a vacuum, 7 runs (3 to 19 atoms): 11 to 434 s each on 4 vCPUs (AMD EPYC).", "vibrations by B3LYP-D4 in C-PCM water, in PySCF, 2 runs (19 atoms): 263 to 289 s each on 16 vCPUs (AMD EPYC).", "a search of outer waters by a learned potential (OrbMol-v2, with a cheap continuum), 7 runs (39 to 55 atoms): 526 to 1,161 s each on 32 vCPUs (AMD EPYC).", "relaxation with outer waters by B3LYP-D4 in C-PCM water, in PySCF, 7 runs (39 to 55 atoms): 289 to 1,426 s each on 16 vCPUs (AMD EPYC, Intel Xeon).", "vibrations with outer waters by B3LYP-D4 in C-PCM water, in PySCF, 11 runs (39 to 55 atoms): 663 to 2,397 s each on 32 vCPUs (AMD EPYC, Intel Xeon).", "def2-TZVPD single points in PySCF, in three functionals in SMD water, 4 runs (55 atoms): 827 to 2,255 s each on 16 vCPUs (AMD EPYC).", "def2-TZVPD single points in PySCF, in three functionals in SMD water, 3 runs (39 atoms): 1,070 to 1,214 s each on 8 vCPUs (AMD EPYC)."]}